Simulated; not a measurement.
{"formula": "NbOCl2", "space_group": "C2/m", "property": "electric field gradients and quadrupole couplings", "method": {"name": "r²SCAN+rVV10", "program": "dft", "known_error": "In our tests on 74 crystals, 83 quadrupole couplings of various elements lay typically 10% from the measured ones, and within 25% four times in five, though small ones can be far off."}, "notes": ["The gradients are for atoms at rest. Vzz is the tensor's principal value of largest size. A coupling is the size of eQVzz/h, for the isotope's tabulated quadrupole moment Q (Stone, IAEA, INDC(NDS)-0833, 2021). A site's number counts its element's sites in the structure's order."], "caution": "The crystal's structure or ground state is in some doubt; see the notes after the results.", "structure": {"cell": {"a": 12.937, "b": 3.83, "c": 6.707, "beta": 105.64}, "sites": [["Nb", "4i", -0.0001, 0, 0.2187], ["O", "4i", 0.4976, 0, 0.2285], ["Cl", "4i", 0.1353, 0, 0.5687], ["Cl", "4i", 0.1562, 0, 0.0828]], "relaxed_in": "r²SCAN+rVV10", "starting_structure": "a calculated one from the Open Quantum Materials Database"}, "values": {"sites": {"Nb": {"Vzz_1e21_V_per_m2": -19.2, "asymmetry": 0.11, "isotope": "93Nb", "quadrupole_coupling_size_MHz": 148, "highest_NQR_line_MHz": 24.7}, "O": {"Vzz_1e21_V_per_m2": -1.98, "asymmetry": 0.2, "isotope": "17O", "quadrupole_coupling_size_MHz": 1.22, "highest_NQR_line_MHz": 0.364}, "Cl1": {"Vzz_1e21_V_per_m2": -9.32, "asymmetry": 0.57, "Vzz_axis": "along b", "isotope": "35Cl", "quadrupole_coupling_size_MHz": 18.4, "highest_NQR_line_MHz": 9.7}, "Cl2": {"Vzz_1e21_V_per_m2": -8.7, "asymmetry": 0.04, "Vzz_axis": "along b", "isotope": "35Cl", "quadrupole_coupling_size_MHz": 17.2, "highest_NQR_line_MHz": 8.6}}}, "ground_state": {"method": "r²SCAN+rVV10", "program": "dft", "energy_above_hull_meV_per_atom": 0, "magnetic_order": "none"}, "notes_on_the_results": {"notes": ["By Löwdin's projections, Cl1's p orbital along the axis of Vzz holds 1.89 electrons, and the two across it 1.75 each on average; Cl2's p orbital along the axis of Vzz holds 1.85 electrons, and the two across it 1.71 each on average. These counts move charge from anions to cations, so they compare only between sites with like neighbours, and to about 0.03 electron. In our tests an imbalance of under 0.2 electron followed the gradient poorly.", "The remaining notes are on the crystal's structure and ground state.", "At its size, the gap in r²SCAN+rVV10 is typically 20 to 40% too narrow, by our tests, and can be under half the real one."]}, "run_times": {"this_property": ["r²SCAN+rVV10 single point with electric field gradients (8 atoms, 240 k-points): 24 s on 4 vCPUs (Intel Xeon).", "r²SCAN+rVV10 single point (8 atoms, 240 k-points): 29 s on 4 vCPUs (Intel Xeon).", "Together these used 3.5 vCPU-minutes."]}}